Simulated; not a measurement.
{"formula": "Rh3Cu2Sb", "space_group": "P-3m1", "property": "Bader charges", "method": {"name": "r²SCAN, with Bader's analysis of the density", "program": "our DFT code", "known_error": "In our tests on over 100 crystals, our DFT code's and VASP's mean charges of an element differed by 0.01 e in the median, and by about 0.3 e at most, in perchlorates, where our DFT code's match a calculation with all the electrons."}, "notes": ["A Bader charge is not an oxidation state: in a salt it's usually smaller, and in an alloy it also counts how the atoms share the space.", "Our own script averages the atoms' charges, and gives any maximum of the density on a bond between two like atoms of a non-metal or metalloid to those atoms.", "Electrons between the atoms, as in an electride, count as an atom's unless the density has a maximum there.", "The values leave out spin–orbit coupling."], "values": {"mean_charges_e": {"Rh": -0.39, "Cu": 0.22, "Sb": 0.72}, "mean_basin_volumes_Å3": {"Rh": 15.7, "Cu": 10.9, "Sb": 15.1}}, "structure": {"cell": {"a": 4.285, "c": 5.282}, "sites": [["Rh", "1a", 0, 0, 0], ["Rh", "2d", "1/3", "2/3", 0.3367], ["Cu", "2d", "1/3", "2/3", 0.8563], ["Sb", "1b", 0, 0, 0.5]], "relaxed_in": "r²SCAN", "starting_structure": "a calculated one from the Open Quantum Materials Database"}, "ground_state": {"method": "r²SCAN", "program": "our DFT code", "energy_above_hull_meV_per_atom": 0, "magnetic_order": "none"}, "run_times": {"this_property": ["Our DFT code, r²SCAN single point with Bader charges (6 atoms, 1,152 k-points): 22 s on 4 vCPUs (AMD EPYC)."]}}